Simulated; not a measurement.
{"formula": "La3Mg11", "space_group": "Immm", "property": "Bader charges", "method": {"name": "r²SCAN, with Bader's analysis of the density", "program": "our DFT code", "known_error": "In our tests on over 100 crystals, our DFT code's and VASP's mean charges of an element differed by 0.01 e in the median, and by about 0.3 e at most, in perchlorates, where our DFT code's match a calculation with all the electrons."}, "notes": ["Sites are numbered by element in the order of the structure's list, and are given only where an element's atoms differ by 0.05 e or more.", "A Bader charge is not an oxidation state: in a salt it's usually smaller, and in an alloy it also counts how the atoms share the space.", "Our own script averages the atoms' charges, and gives any maximum of the density on a bond between two like atoms of a non-metal or metalloid to those atoms.", "Electrons between the atoms, as in an electride, count as an atom's unless the density has a maximum there.", "The remaining notes are on the crystal's structure and ground state.", "r²SCAN can give a metal moments that are too large, or that the real one lacks, and can choose the wrong order."], "values": {"mean_charges_e": {"La": 1.01, "Mg": -0.2}, "charges_of_unlike_sites_e": {"La1": 1.08, "La2": 0.98, "Mg1": -0.67, "Mg2": 0.62, "Mg3": -0.62, "Mg4": -0.08}, "mean_basin_volumes_Å3": {"La": 31.1, "Mg": 25.5}, "electrons_outside_the_atoms_per_formula_unit": 0.82}, "structure": {"cell": {"a": 5.137, "b": 10.021, "c": 14.877}, "sites": [["La", "2a", 0, 0, 0], ["La", "4i", 0, 0, 0.2899], ["Mg", "2d", 0.5, 0, 0.5], ["Mg", "4h", 0, 0.1715, 0.5], ["Mg", "8l", 0, 0.2886, 0.139], ["Mg", "8l", 0, 0.3563, 0.3408]], "relaxed_in": "r²SCAN", "starting_structure": "a calculated one from the Alexandria database"}, "ground_state": {"method": "r²SCAN", "program": "our DFT code", "energy_above_hull_meV_per_atom": 71, "magnetic_order": "ferromagnetic"}, "notes_on_the_results": {"notes": ["The density has maxima away from the nuclei, whose 0.82 electrons per formula unit belong to no atom.", "The basins leave out 2% of the cell, where the density is under 0.001 electrons per bohr³ or belongs to no atom."]}, "run_times": {"this_property": ["Our DFT code, r²SCAN single point with Bader charges (14 atoms, 360 k-points, spin-polarised): 2.5 min on 16 vCPUs (Intel Xeon)."]}}